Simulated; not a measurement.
{"formula": "Ge2SbSe3", "space_group": "P2_1/m", "property": "orbital make-up of the electronic states", "method": {"name": "r²SCAN+rVV10, with Löwdin's projections of the states", "program": "our DFT code", "known_error": "In our tests on 61 crystals, our DFT code and VASP agreed within 0.05 eV on a centre and 1 point on a share nine times in ten, but another choice of orbitals often changes a share by 10 to 60% of itself, and typically moves a centre by 0.1 eV, or by 0.3 for an early metal's d and 0.7 for a metal's p."}, "notes": ["Our DFT code projects the states on free atoms' orbitals, made orthogonal by Löwdin's method, and our own script averages over energy, so counts and shares are approximate.", "A shell's centre is the mean energy of the middle 80% of its filled states, over all its element's atoms, and its marks are the means around their 10% and 90% points. Its count includes its share of the bonds, so a formally empty shell has one too.", "Energies are from the Fermi level, and states are counted down to −17 eV. A shell may have gaps between its marks, so its centre is a mean and needn't be a level. Weight in a distant band can pull a mark far out, and the centre too.", "Densities of states are of both spins, and are converged to about 5%, except beside narrow peaks and in dips. Those at the Fermi level are averaged over about 0.1 eV, so beside a steep edge they take in its tail.", "The rest of the states lies in shells that aren't named, such as most elements' outer s, or in no orbital, as between the atoms.", "These states are calculated without spin–orbit coupling, which would split Sb 5p and Se 4p."], "values": {"filled_shells": {"Ge 4s": {"electrons_per_atom": 1.7, "centre_eV": -7.79, "lower_mark_eV": -12.6, "upper_mark_eV": -1.7}, "Ge 4p": {"electrons_per_atom": 2.2, "centre_eV": null, "lower_mark_eV": null, "upper_mark_eV": -1.4}, "Sb 5s": {"electrons_per_atom": 1.8, "centre_eV": -9.03, "lower_mark_eV": -12.7, "upper_mark_eV": -3.0}, "Sb 5p": {"electrons_per_atom": 2.8, "centre_eV": null, "lower_mark_eV": null, "upper_mark_eV": -0.8}, "Se 4p": {"electrons_per_atom": 4.3, "centre_eV": -3.18, "lower_mark_eV": -6.8, "upper_mark_eV": -1.2}}, "states_at_the_fermi_level_per_eV_per_atom": 0.22, "mean_states_per_eV_per_atom_in_ranges_from_the_fermi_level": {"−1.5 to 0 eV": 0.39, "−0.3 to 0 eV": 0.22, "0 to 0.3 eV": 0.18, "0 to 1.5 eV": 0.22}, "shares_at_the_fermi_level_percent": {"Se 4p": 44, "Sb 5p": 24, "Ge 4p": 14, "Ge 4s": 14, "Sb 5s": 1, "the rest": 4}, "states_at_the_fermi_level_per_eV_per_atom_of_its_element": {"Ge 4s": 0.089, "Ge 4p": 0.09, "Sb 5s": 0.014, "Sb 5p": 0.31, "Se 4p": 0.19}}, "structure": {"cell": {"a": 7.887, "b": 3.71, "c": 10.625, "beta": 90.06}, "sites": [["Ge", "2e", 0.0001, 0.25, 0.1406], ["Ge", "2e", 0.6417, 0.25, 0.4587], ["Sb", "2e", 0.7456, 0.25, 0.7156], ["Se", "2e", 0.1672, 0.25, 0.5924], ["Se", "2e", 0.1873, 0.25, 0.9474], ["Se", "2e", 0.4771, 0.25, 0.2287]], "relaxed_in": "r²SCAN+rVV10", "starting_structure": "a calculated one from the Alexandria database"}, "ground_state": {"method": "r²SCAN+rVV10", "program": "our DFT code", "energy_above_hull_meV_per_atom": 93, "magnetic_order": "none"}, "notes_on_the_results": {"notes": ["Part of Ge 4p lies far down, among the s bands, which pull its lower mark down to −12.6 eV, and can pull its centre too, which comes out at −4.51 eV, so neither is given as a value.", "Part of Sb 5p lies far down, among the s bands, which pull its lower mark down to −10.0 eV, and can pull its centre too, which comes out at −3.85 eV, so neither is given as a value.", "Within 1.5 eV of the Fermi level the density of states, per eV and atom and averaged over about 0.1 eV, is highest (0.80) at −1.45 eV. Within 1.5 eV of the Fermi level it is lowest (0.080) at +0.60 eV."]}, "run_times": {"this_property": ["Our DFT code, r²SCAN+rVV10 single point with density of states (12 atoms, 200 k-points, 1,134-point k-mesh for the density of states): 36 s on 16 vCPUs (AMD EPYC)."]}}